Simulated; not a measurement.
{"formula": "CaTiWO6", "space_group": "P-31c", "property": "refractive index and optical absorption", "method": {"name": "r²SCAN by independent particles, moved to HSE06's gap, without excitons, local fields, phonons or spin–orbit coupling", "program": "dft", "known_error": "In our tests on 54 crystals with direct gaps over 1.2 eV, it missed the refractive index measured below the gap by 3% on average, while Abbe numbers were about a quarter too high, and absorption near the edge was often only half the measured."}, "notes": ["If p, d or f levels of W form a band edge, spin–orbit coupling mixes them, which can brighten a weak or forbidden transition, though not one that parity forbids.", "The onsets share the error of HSE06's gap. In our tests on 35 oxides of early transition metals to which it gave over 4 eV, HSE06's gap was always wider than the measured one, mostly an edge of absorption, by 1.0 eV on average.", "The remaining notes are on the crystal's structure and ground state.", "In a wide-gap oxide of Ti, V, Nb, Ta, Mo or W, the gap in r²SCAN is typically 0 to 15% below the measured edge of absorption, by our tests."], "caution": "Some of these results are doubtful; see the notes after them.", "structure": {"cell": {"a": 5.125, "c": 9.985}, "sites": [["Ca", "2b", 0, 0, 0], ["Ti", "2c", "1/3", "2/3", 0.25], ["W", "2d", "2/3", "1/3", 0.25], ["O", "12i", 0.0057, 0.3752, 0.6435]], "relaxed_in": "r²SCAN", "starting_structure": "a calculated one from the Alexandria database"}, "values": {"refractive_index_at_long_wavelengths": 2.11, "electronic_permittivity": 4.47, "refractive_index_at_589_nm": 2.18, "refractive_index_at_589_nm_by_polarisation": {"across c": 2.24, "along c": 2.06}, "birefringence_at_long_wavelengths": 0.162, "birefringence_at_589_nm": 0.183, "abbe_number": 24, "onset_of_direct_absorption_at_1_per_μm_eV": 4.97, "onset_above_band_gap_eV": 0.07, "onset_of_direct_absorption_at_10_per_μm_eV": 5.06, "direct_absorption_at_589_nm_per_μm": 0, "efficiency_of_an_ideal_solar_cell_0.5_μm_thick_by_direct_absorption_percent": 0.0}, "ground_state": {"method": "r²SCAN", "program": "dft", "energy_above_hull_meV_per_atom": 52, "magnetic_order": "none"}, "notes_on_the_results": {"notes": ["Every transition is moved up by 1.15 eV, which makes the least direct gap 4.94 eV, as in HSE06. The band gap in HSE06 is 4.91 eV, and without phonons nothing is absorbed between the two.", "The transition across r²SCAN's least direct gap, at M, is forbidden or nearly so: its Kane energy 2|p|²/m is under 0.01 eV. The first transition at that point whose mean Kane energy is 1 eV or more lies 0.31 eV higher.", "Up to 12 eV, the mean ε₂, smoothed, has 6 peaks, of which the lowest in energy and the most prominent are 7.1 at 5.4 eV, 9.6 at 6.1 eV, 4.7 at 6.9 eV and 5.7 at 8.5 eV.", "Spin–orbit coupling, which is left out, narrows the least direct gap by 0.10 eV, and may move the onsets by as much."]}, "run_times": {"this_property": ["HSE06 single point with band energies (18 atoms, 32 k-points, bands at 1 k-point): 19 s on 16 vCPUs (AMD EPYC).", "r²SCAN single point with independent-particle optics, 2 runs (18 atoms, 75 k-points): 12 s (1 k-point for the optics, 61 empty bands) and 3.3 min (81 empty bands) on 4 vCPUs (AMD EPYC).", "Together these used 19 vCPU-minutes."]}}